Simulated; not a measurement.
{"formula": "V4GeC2", "space_group": "R-3m", "property": "Bader charges", "method": {"name": "r²SCAN, with Bader's analysis of the density", "program": "our DFT code", "known_error": "In our tests on over 100 crystals, our DFT code's and VASP's mean charges of an element differed by 0.01 e in the median, and by about 0.3 e at most, in perchlorates, where our DFT code's match a calculation with all the electrons."}, "notes": ["Sites are numbered by element in the order of the structure's list, and are given only where an element's atoms differ by 0.05 e or more.", "A Bader charge is not an oxidation state: in a salt it's usually smaller, and in an alloy it also counts how the atoms share the space.", "Our own script averages the atoms' charges, and gives any maximum of the density on a bond between two like atoms of a non-metal or metalloid to those atoms.", "Electrons between the atoms, as in an electride, count as an atom's unless the density has a maximum there.", "The remaining notes are on the crystal's structure and ground state.", "r²SCAN can give a metal moments that are too large, or that the real one lacks, and can choose the wrong order."], "caution": "The crystal's structure or ground state is in some doubt; see the notes after the results.", "values": {"mean_charges_e": {"V": 1.08, "Ge": -0.72, "C": -1.79}, "charges_of_unlike_sites_e": {"V1": 0.9, "V2": 1.25}, "mean_basin_volumes_Å3": {"V": 10.1, "Ge": 18.4, "C": 10.6}}, "structure": {"cell": {"a": 2.917, "c": 32.653}, "sites": [["V", "6c", 0, 0, 0.1325], ["V", "6c", 0, 0, 0.2691], ["Ge", "3a", 0, 0, 0], ["C", "6c", 0, 0, 0.4317]], "relaxed_in": "r²SCAN", "starting_structure": "a calculated one from the Alexandria database"}, "ground_state": {"method": "r²SCAN", "program": "our DFT code", "energy_above_hull_meV_per_atom": 96, "magnetic_order": "ferromagnetic", "kind_of_order_is_decided_in_this_method": false}, "notes_on_the_results": {"notes": ["The remaining notes are on the crystal's structure and ground state.", "The magnetic order is undecided, since the lowest states are too close to rank with confidence."]}, "run_times": {"this_property": ["Our DFT code, r²SCAN single point with Bader charges (7 atoms, 1,568 k-points, spin-polarised): 26 s on 16 vCPUs (Intel Xeon)."]}}